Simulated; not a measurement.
{"formula": "Y6FeAl2", "space_group": "P-62m", "property": "magnetic ground state among collinear orders", "method": {"name": "r²SCAN", "program": "dft", "known_error": "On metals of V to Ni other than oxides and halides in our tests, it told rightly whether a magnet has a net moment or is an antiferromagnet in 82 of 96, made strong magnets' net moments 14% too large on average, and gave moments to 13 of 22 that have no magnetic order. Its competing phases and elements may have used any of our builds. Put on one zero, their energies agreed within 0.13 meV per atom in nine of ten, but about one magnetic run in fifty ended in another state."}, "notes": ["The moments are spins alone, and a site's is that within a sphere whose radius is about 0.4 of its atom's shortest bond.", "A label such as Y1 counts that element's sites, in the structure's order.", "The polarisation is averaged over about 0.1 eV.", "Moments that are too large can reverse the polarisation's sign, as they do in iron.", "r²SCAN puts the magnetic metals Cr, Fe and Co too low in energy beside many of their compounds, so one that has been made can seem unstable, most of all where that element is among its competing phases.", "In our tests r²SCAN made most magnetic metals' net moments too large, a few by over half. A weak moment can be several times too large, and even a large one may not be real."], "caution": "Some of these results are doubtful; see the notes after them.", "values": {"magnetic_order": "ferrimagnetic", "kind_of_order_is_decided_in_this_method": true, "net_moment_μB_per_formula_unit": 1.24, "magnetisation_T": 0.06, "site_moments_μB": {"Y1": 0.26, "Y2": 0.24, "Fe": -2.6, "Al": -0.05}, "spin_polarisation_at_fermi_level_percent": 26, "list_of_orders": [{"order": "parallel spins on Fe", "energy_meV_per_magnetic_atom": 0}, {"order": "spins opposed in none of the Fe–Fe pairs at 3.93 Å and 1/3 at 8.44 Å", "energy_meV_per_magnetic_atom": 42}, {"order": "spins opposed in none of the Fe–Fe pairs at 3.93 Å and 2/3 at 8.44 Å", "energy_meV_per_magnetic_atom": 95}, {"order": "spins opposed in all of the Fe–Fe pairs at 3.93 Å and none at 8.44 Å", "energy_meV_per_magnetic_atom": 286}]}, "structure": {"cell": {"a": 8.458, "c": 3.916}, "sites": [["Y", "3f", 0.4065, 0, 0], ["Y", "3g", 0.7567, 0, 0.5], ["Fe", "1a", 0, 0, 0], ["Al", "2d", "1/3", "2/3", 0.5]], "relaxed_in": "r²SCAN", "starting_structure": "a calculated one from the Alexandria database"}, "ground_state": {"method": "r²SCAN", "program": "dft", "energy_above_hull_meV_per_atom": 59}, "notes_on_the_results": {"notes": ["By their coarse meshes of k-points, the list's energies can be several meV off.", "The largest moments, on Fe, are outweighed by an opposed spin that is spread over the other atoms and between them.", "This is the lowest state found from six collinear starts. The list's distances and energies, per Fe, are from rougher runs with fewer k-points, on the structure relaxed from parallel spins. With the two compared states relaxed and with the full k-points, the best other state of short period whose large spins aren't parallel (spins opposed in none of the pairs at 3.93 Å and 2/3 at 8.44 Å) lies 100 meV per Fe higher. An order that turns over less often, as with two layers up and two down, or unevenly, as with one spin in four, lies closer to parallel spins, at +46 meV per Fe with the full k-points, but isn't counted as the best other state. The list leaves out further states, from +323 up."]}}